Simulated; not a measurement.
{"formula": "RbBe2VF8", "space_group": "R-3", "property": "magnetocrystalline anisotropy and orbital moments", "method": {"name": "r²SCAN with spin–orbit coupling, in the projected form, by second variation", "program": "dft", "known_error": "Our tests hardly cover such a crystal, and so don't give its error. r²SCAN has no unique form for spins that can tilt. On 60 random magnets with small cells, in the DFT code but with older PAW data and coarser k-meshes, the spin–orbit part in its multicollinear form, which we trust less, differed from the projected form's by a median of 21%, and had the other sign for 6. In the projected form, second variation came within 10% of self-consistent runs for 56 of the 58 of those that had both."}, "notes": ["These values belong to the calculated collinear order, which may well not be the real one, and another order would have others.", "The anisotropy is for 0 K, and includes the dipolar energy. We haven't tested the orbital moments against measurements.", "The remaining notes are on the crystal's structure and ground state.", "In our tests on five chlorides and bromides, the gap in r²SCAN with a U was up to 1.5 eV too narrow. We have tested no fluoride, whose gap may be several eV too narrow.", "r²SCAN+U can choose the wrong magnetic order, or give one to a crystal that really has none."], "caution": "Some of these results are doubtful; see the notes after them.", "structure": {"cell": {"a": 4.819, "c": 24.337}, "sites": [["Rb", "3a", 0, 0, 0], ["Be", "6c", 0, 0, 0.2374], ["V", "3b", 0, 0, 0.5], ["F", "6c", 0, 0, 0.2982], ["F", "18f", 0.0136, 0.3807, 0.8804]], "relaxed_in": "r²SCAN+U (U = 1 eV on V)", "starting_structure": "a calculated one from the Alexandria database"}, "values": {"anisotropy_constant_MJ_per_m3": -0.15, "anisotropy_energy_meV_per_magnetic_atom": -0.15, "easy_plane_at_right_angles_to": "c", "direction_is_clear_of_the_known_error": null, "spin_magnetisation_T": 0.14, "orbital_moments_μB": {"spins along c": {"V": -0.025}, "spins along a": {"V": -0.036}}}, "ground_state": {"method": "r²SCAN+U", "program": "dft", "energy_above_hull_meV_per_atom": 8, "magnetic_order": "ferromagnetic", "kind_of_order_is_decided_in_this_method": false}, "notes_on_the_results": {"notes": ["These values may be far off, even in sign, since it is an insulator whose V has 2 of one spin's d orbitals, and none of the other's, over 80% full.", "Spin–orbit coupling is added to the collinear state by second variation. In r²SCAN the spin moments within atomic spheres are V 1.55 μB. This calculation leaves out the U, so its moments and gap differ from the ground state's. Without spin–orbit coupling, and on a rough k-mesh, the gap is about 1.3 eV.", "The spins come out lying in the plane at right angles to c. Along c they cost 0.154 meV per magnetic atom more, so K = −0.152 MJ/m³. In our tests on insulators semilocal functionals have missed by as much as this K, so which direction is easiest is in some doubt.", "In meV per magnetic atom, the energy along a less that along c is made of −0.146 from spin–orbit coupling in second variation and −0.008 from the dipolar fields between the atoms (without a sample's shape). Half the change in each element's spin–orbit energy is Rb +0.000, Be +0.000, V −0.130, F −0.015. That splits what two elements cause together equally between them, and would add up to the first part if second order were exact.", "Orbital moments are means over a site's atoms, projected on orthogonalised (Löwdin) atomic orbitals, in second variation, and positive where parallel to the atom's spin.", "The anisotropy field 2|K|/M would be 2.67 T, but no field, magnetic hardness or energy product is given as a value where μ₀M is under 0.2 T.", "The dipolar part is summed over the spin density of the run without spin–orbit coupling. It leaves out each atom's field on itself, taking an atom to be all the points that lie nearest to it. With touching spheres as the atoms, it would be −0.013 meV per magnetic atom, in place of −0.008.", "In its projected form, r²SCAN sees the spin density only along the direction that is being tested, so a tilt of the spins away from that direction has no exchange field.", "The finest k-mesh has 512 points, with a smearing of 0.05 eV. The directions are compared by their free energies at that smearing. The PAW data and the cutoff, of 627 eV, are the defaults of the DFT code.", "The remaining notes are on the crystal's structure and ground state.", "The magnetic order is undecided, since the lowest states are too close to rank with confidence."]}, "run_times": {"this_property": ["r²SCAN single point (12 atoms, 64 k-points, spin-polarised): 10 s on 4 vCPUs (Intel Xeon).", "NumPy and SciPy, dipolar sum over the spin density: 9 s on 4 vCPUs (Intel Xeon).", "r²SCAN single point with force-theorem magnetic anisotropy, continued from the converged state, 2 runs (12 atoms, 64 k-points, spin-polarised): 27 s and 71 s (512-point k-mesh for the non-self-consistent bands) on 4 vCPUs (Intel Xeon).", "Together these used 7.8 vCPU-minutes."]}}